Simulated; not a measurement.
{"formula": "FeNi2CuN", "space_group": "P4/mmm", "property": "magnetocrystalline anisotropy and orbital moments", "method": {"name": "r²SCAN with spin–orbit coupling, in the projected form, by second variation, summed by tetrahedra", "program": "dft", "known_error": "On 20 ferromagnetic metals in our tests, given their measured structures and orders, it had the measured easy direction for 16 and the anisotropy constant within a factor of two for 10, but another order can reverse its sign. r²SCAN has no unique form for spins that can tilt. On 60 random magnets with small cells, in the DFT code but with smearing, older PAW data and coarser k-meshes, the spin–orbit part in its multicollinear form, which we trust less, differed from the projected form's by a median of 21%, and had the other sign for 6. In the projected form, second variation came within 10% of self-consistent runs for 56 of the 58 of those that had both."}, "notes": ["These values belong to the calculated collinear order, which may well not be the real one, and another order would have others.", "In the calculated order, spins are opposed in all of the Fe–Fe pairs at 3.73 Å and in none at 3.76 Å. The real crystal's pattern can be another.", "The anisotropy is for 0 K, and includes the dipolar energy. We haven't tested the orbital moments against measurements.", "The remaining notes are on the crystal's structure and ground state.", "r²SCAN can give a metal moments that are too large, or that the real one lacks, and can choose the wrong order."], "caution": "Some of these results are doubtful; see the notes after them.", "structure": {"cell": {"a": 3.726, "c": 3.762}, "sites": [["Fe", "1a", 0, 0, 0], ["Ni", "2e", 0, 0.5, 0.5], ["Cu", "1c", 0.5, 0.5, 0], ["N", "1b", 0, 0, 0.5]], "relaxed_in": "r²SCAN", "starting_structure": "a calculated one from the Alexandria database"}, "values": {"anisotropy_constant_MJ_per_m3": 0.13, "anisotropy_energy_meV_per_magnetic_atom": 0.043, "easy_axis": "c", "direction_is_clear_of_the_k_point_error": true, "orbital_moments_μB": {"spins along c": {"Fe": 0.061}, "spins along a": {"Fe": 0.027}}}, "ground_state": {"method": "r²SCAN", "program": "dft", "energy_above_hull_meV_per_atom": 55, "magnetic_order": "antiferromagnetic", "kind_of_order_is_decided_in_this_method": false}, "notes_on_the_results": {"notes": ["Spin–orbit coupling is added to the collinear state by second variation. In r²SCAN the spin moments within atomic spheres are Fe ±2.48, N ±0.04 μB.", "The easy axis is c. Spins at right angles to it, along a, cost 0.043 meV per magnetic atom more, so K = 0.132 MJ/m³, to within about 0.023 from the k-points and how they are summed.", "In meV per magnetic atom, the energy along a less that along c is made of +0.0272 from spin–orbit coupling in second variation with smearing, −0.0151 from removing the smearing and +0.0308 from the dipolar fields between the atoms (without a sample's shape). Half the change in each element's spin–orbit energy is Fe +0.1654, Ni −0.1395, Cu +0.0056, N +0.0000. That splits what two elements cause together equally between them, and would add up to the first part if second order were exact. The shares leave out what removing the smearing adds, so they are at best a rough guide to which element causes the anisotropy.", "Orbital moments are means over a site's atoms, projected on orthogonalised (Löwdin) atomic orbitals, in second variation, and positive where parallel to the atom's spin.", "The elements' parts nearly cancel, so second variation may be far off a self-consistent result.", "The dipolar part is summed over the spin density of the run without spin–orbit coupling. It leaves out each atom's field on itself, taking an atom to be all the points that lie nearest to it. With touching spheres as the atoms, it would be +0.0198 meV per magnetic atom, in place of +0.0308.", "In its projected form, r²SCAN sees the spin density only along the direction that is being tested, so a tilt of the spins away from that direction has no exchange field.", "The finest k-mesh has 3,456 points. The directions' energies are summed on it by tetrahedra, which have no smearing but converge more slowly with the k-mesh. The density, the spin and orbital moments and the elements' shares have a Gaussian smearing of 0.1 eV. The PAW data and the cutoff, of 561 eV, are the defaults of the DFT code.", "The remaining notes are on the crystal's structure and ground state.", "The magnetic order is undecided, since the lowest states are too close to rank with confidence."]}, "run_times": {"this_property": ["r²SCAN single point (10 atoms, 432 k-points, spin-polarised): 22 s on 4 vCPUs (Intel Xeon).", "NumPy and SciPy, dipolar sum over the spin density: 4 s on 4 vCPUs (Intel Xeon).", "r²SCAN single point with force-theorem magnetic anisotropy, continued from the converged state (10 atoms, 432 k-points, 3,456-point k-mesh for the non-self-consistent bands, spin-polarised): 3.1 min on 4 vCPUs (Intel Xeon).", "Together these used 14 vCPU-minutes."]}}